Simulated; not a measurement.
{"material": "amorphous SiO₂/largely crystalline HfO₂ with an oxide layer of 75% Sr and 25% Lu", "family": "dipole layers between amorphous silica and largely crystalline hafnia", "design": {"dopant": "Sr", "codopant": "Lu", "share": 25}, "added_cations_1e14_per_cm2": {"Lu": 1.81, "Sr": 5.44}, "method": "Learned potentials made this structure. NEP89 quenched the two films, and PET-MAD relaxed them, and then, with every mass set to 25 u, melted the middle of the stack at 5000 K, held it at 3200 K for 4.5 ps, cooled it to 1400 K in 9 ps and then to 100 K, and relaxed it. r²SCAN at 500 eV (PAW, Γ point, dipole correction) then relaxed it for up to 12 steps, towards 0.12 eV/Å. Atoms tagged 0 stayed where the potentials put them, and those tagged 2 moved as one body. The undoped stacks' and crystalline oxides' values were calculated beforehand in the DFT code, with the same PAW files. A threshold shift is the vacuum step of a blank, which is the same stack with a layer of HfO₂, less this stack's.", "check_against_measurements": "This method missed its check: for six elements, differences between mean shifts were 0.32 V off, where 0.25 was allowed and predicting no change gives 0.44. That supports a large change's direction, and not its size. The other quantities are unchecked. No measured shift was compared for Lu. Measured with Sr alone, in other stacks: the most negative of five caps of unknown dose (Kirsch et al., Applied Physics Letters, 2008), whose shifts were 0.25 to 0.6 V in size (Sivasubramani et al., VLSI Symposium 2007).", "limits": "There is no silicon channel, gate metal or fixed charge, and the layer was put at the interface by hand. The potentials have no explicit long-range electrostatics. PET-MAD's energies favour large dipoles more than r²SCAN's do, so it probably exaggerates differences between layers. The slab's free faces can set its gap. The melt's height is fixed by an assumed volume for each oxide, which the added thickness mostly repeats.", "note": "This is one small glass. Its step scatters from glass to glass by 0.6 to 1.2 V, depending on the layer, so only the mean of many is a prediction. A state's shares are as the DFT code divides it among the atoms, and another division would give other shares.", "zero_of_the_shifts": "The blank only adds HfO₂ to HfO₂, which should shift nothing, yet its vacuum step lies 0.26 ± 0.05 V from that of the stack with no layer, for an unknown cause. So the zero of these shifts is unsure by about that much, and those from the blank were mostly more negative than the measured ones.", "threshold_shift_of_all_cells_V": {"mean": -1.041, "standard_error": 0.085, "cells": 128, "mean_from_the_stack_with_no_layer": -0.776}, "r2SCAN": {"vacuum_step_hafnia_less_silica_eV": 0.034, "slab_gap_eV": 3.348, "highest_filled_state_shares": {"O": 0.88, "Si": 0.01, "Hf": 0.02, "Lu": 0.08, "Sr": 0.01}, "lowest_empty_state_shares": {"O": 0.52, "Si": 0.07, "Hf": 0.0, "Lu": 0.15, "Sr": 0.26}, "threshold_shift_V": -1.957, "largest_force_left_eV_per_angstrom": 0.353, "dopants": {"Lu": {"effective_coordination_number": 4.34, "oxygen_bond_angstrom": 2.124, "share_of_its_oxygens_on_Si": 0.67, "share_of_its_oxygens_on_Hf": 0.33}, "Sr": {"effective_coordination_number": 4.89, "oxygen_bond_angstrom": 2.548, "share_of_its_oxygens_on_Si": 0.74, "share_of_its_oxygens_on_Hf": 0.26}}, "Si_O_Si_bridges": 39, "oxygens_on_one_Si": 18, "O_O_bonds": 0}, "structure_from_the_learned_potentials": {"cell_angstrom": [10.5, 10.5, 29.0], "elements": "O O O O O Si O Si O O O O Si O Si O Si O Si O O O O Si O Si Si Si O Si O O O Si O Si Si O Si Si O O Si O O Si O Si O O O O O O O Si Si O O O O Si O O O O O O Si O O Si O O O O Hf O Hf Hf Hf Hf O O O O O O O Hf O O O O O O Hf O Hf Hf O O O O O O Hf O O O O Hf O Hf O O O Hf O Hf O O O O Hf O O O O O Hf Hf Hf O O Hf Hf O O Hf O Hf Hf Hf O Lu Sr Sr Sr O O O Sr O O Lu O Sr O Sr O", "tags": "11101000101010011001111111101001000111111101001000110011101000000100001011211122222121222121112122121111212211212121222222112212221211111211211211111111111111111", "positions_angstrom": [[4.757, 1.31, 10.516], [2.711, 7.689, 9.857], [5.306, 7.074, 10.632], [7.817, 4.798, 7.915], [10.087, 4.596, 11.987], [1.522, 1.25, 6.164], [5.402, 3.393, 7.658], [4.64, 0.647, 6.295], [3.638, 8.583, 12.199], [2.52, 8.545, 5.344], [4.178, 4.512, 9.738], [1.077, 5.396, 6.644], [4.826, 0.16, 9.396], [9.558, 6.74, 7.876], [8.636, 4.002, 6.758], [9.373, 0.988, 9.025], [7.481, 2.161, 16.4], [3.071, 0.876, 6.05], [10.462, 2.067, 8.517], [6.571, 0.263, 12.687], [7.508, 3.193, 15.174], [7.644, 6.943, 9.472], [5.583, 9.453, 16.346], [8.994, 5.7, 12.525], [9.532, 2.4, 13.527], [9.914, 8.759, 12.774], [7.036, 9.256, 12.956], [1.106, 8.886, 6.061], [9.751, 5.104, 9.673], [4.436, 5.568, 5.663], [0.708, 10.421, 5.601], [0.331, 2.759, 9.989], [4.964, 9.688, 5.661], [10.241, 6.297, 6.456], [1.336, 2.779, 5.558], [4.094, 9.506, 16.853], [3.782, 7.426, 11.129], [7.22, 3.08, 12.504], [3.333, 4.554, 11.156], [8.265, 3.319, 13.756], [3.464, 6.012, 11.903], [10.024, 9.542, 11.351], [2.011, 4.146, 6.191], [8.584, 9.305, 13.622], [1.316, 8.785, 7.688], [4.153, 4.334, 8.142], [1.805, 4.687, 10.615], [5.995, 3.208, 6.133], [0.04, 7.7, 5.678], [4.352, 5.691, 7.283], [7.578, 5.876, 11.729], [5.979, 1.599, 16.478], [7.597, 3.036, 6.028], [9.241, 5.176, 5.789], [3.156, 10.132, 9.367], [0.287, 4.282, 10.575], [6.866, 7.098, 10.915], [9.753, 3.099, 7.499], [7.387, 8.499, 11.514], [5.626, 4.54, 5.268], [3.855, 8.33, 7.583], [4.02, 8.399, 5.953], [4.667, 7.1, 5.217], [5.421, 1.825, 5.529], [1.115, 1.322, 7.709], [6.001, 9.628, 9.583], [2.792, 3.655, 7.544], [5.012, 0.698, 7.879], [2.661, 8.774, 8.605], [3.067, 4.83, 5.149], [3.745, 3.395, 12.162], [8.626, 5.834, 8.844], [0.541, 0.222, 18.168], [3.838, 2.693, 18.238], [2.201, 2.007, 23.85], [5.723, 6.696, 16.315], [3.922, 9.328, 19.797], [5.62, 8.22, 19.833], [7.451, 8.405, 23.423], [2.199, 5.818, 22.328], [0.45, 8.406, 23.426], [0.451, 3.154, 23.425], [7.451, 6.932, 22.035], [7.433, 0.413, 18.53], [0.45, 9.656, 21.841], [2.24, 0.298, 20.186], [0.451, 1.683, 22.035], [5.702, 7.26, 23.849], [0.451, 4.406, 21.843], [5.691, 6.71, 18.31], [9.198, 9.699, 23.796], [5.529, 0.275, 20.178], [2.132, 5.525, 20.099], [9.744, 7.108, 12.679], [9.2, 2.007, 23.849], [9.184, 3.021, 19.89], [3.951, 8.405, 23.426], [7.45, 1.682, 22.035], [5.648, 1.549, 18.47], [5.7, 5.818, 22.327], [0.331, 5.489, 18.116], [2.15, 3.022, 20.088], [5.696, 5.512, 20.168], [9.16, 7.178, 16.306], [2.2, 7.258, 23.851], [9.153, 8.298, 19.898], [5.7, 0.569, 22.325], [9.2, 7.258, 23.851], [3.864, 8.182, 17.895], [3.925, 5.579, 18.261], [3.948, 4.404, 21.844], [0.46, 9.362, 19.734], [7.45, 9.656, 21.839], [2.14, 6.754, 18.219], [3.948, 9.655, 21.842], [7.466, 5.585, 18.248], [2.198, 9.7, 23.799], [2.2, 0.57, 22.326], [0.451, 6.933, 22.036], [9.2, 0.57, 22.324], [5.7, 2.009, 23.85], [5.7, 4.45, 23.801], [6.215, 8.243, 13.866], [9.217, 5.562, 20.172], [7.45, 3.154, 23.426], [3.951, 1.682, 22.036], [0.751, 9.078, 13.586], [3.95, 6.931, 22.039], [7.448, 4.405, 21.842], [2.197, 4.449, 23.802], [7.486, 4.209, 19.697], [9.201, 5.819, 22.326], [7.383, 9.37, 19.736], [0.527, 2.764, 18.122], [7.584, 2.886, 17.921], [2.149, 1.647, 18.657], [3.937, 4.192, 19.724], [9.2, 4.448, 23.799], [2.236, 8.235, 19.886], [9.299, 1.495, 18.49], [5.701, 9.7, 23.798], [0.416, 4.208, 19.713], [9.15, 6.902, 18.372], [3.95, 3.154, 23.427], [0.452, 8.04, 18.168], [7.155, 8.094, 15.855], [3.9, 7.441, 14.61], [8.856, 1.267, 11.598], [8.26, 9.409, 9.047], [8.825, 1.252, 16.469], [9.349, 0.296, 20.19], [1.987, 6.683, 16.223], [0.068, 5.294, 15.712], [5.771, 3.042, 19.821], [7.403, 8.112, 18.076], [5.418, 2.053, 12.294], [3.89, 0.164, 18.074], [0.544, 9.164, 16.004], [2.944, 9.542, 15.764], [1.99, 10.164, 11.769], [8.652, 4.97, 13.925]]}, "structure_after_r2SCAN": {"cell_angstrom": [10.5, 10.5, 29.0], "elements": "O O O O O Si O Si O O O O Si O Si O Si O Si O O O O Si O Si Si Si O Si O O O Si O Si Si O Si Si O O Si O O Si O Si O O O O O O O Si Si O O O O Si O O O O O O Si O O Si O O O O Hf O Hf Hf Hf Hf O O O O O O O Hf O O O O O O Hf O Hf Hf O O O O O O Hf O O O O Hf O Hf O O O Hf O Hf O O O O Hf O O O O O Hf Hf Hf O O Hf Hf O O Hf O Hf Hf Hf O Lu Sr Sr Sr O O O Sr O O Lu O Sr O Sr O", "tags": "11101000101010011001111111101001000111111101001000110011101000000100001011211122222121222121112122121111212211212121222222112212221211111211211211111111111111111", "positions_angstrom": [[4.757, 1.246, 10.526], [2.65, 7.694, 9.862], [5.213, 7.06, 10.493], [7.817, 4.798, 7.915], [9.668, 4.191, 11.895], [1.522, 1.25, 6.164], [5.402, 3.393, 7.658], [4.64, 0.647, 6.295], [3.6, 8.561, 12.19], [2.52, 8.545, 5.344], [3.98, 4.495, 9.732], [1.077, 5.396, 6.644], [4.846, 0.121, 9.387], [9.558, 6.74, 7.876], [8.636, 4.002, 6.758], [9.409, 1.023, 9.138], [6.662, 2.232, 16.437], [3.071, 0.876, 6.05], [10.462, 2.067, 8.517], [6.659, 0.194, 12.67], [6.779, 3.113, 15.06], [7.626, 6.938, 9.448], [4.587, 9.455, 16.291], [8.696, 5.43, 12.439], [9.163, 2.298, 13.948], [9.852, 8.446, 12.638], [7.044, 9.167, 12.984], [1.106, 8.886, 6.061], [9.79, 5.21, 9.716], [4.436, 5.568, 5.663], [0.708, 10.421, 5.601], [0.483, 2.848, 9.864], [4.964, 9.688, 5.661], [10.241, 6.297, 6.456], [1.336, 2.779, 5.558], [3.139, 9.488, 16.918], [3.743, 7.398, 11.129], [7.102, 2.955, 12.441], [3.244, 4.529, 11.22], [7.877, 3.206, 13.867], [3.489, 5.99, 11.919], [9.97, 9.329, 11.269], [2.011, 4.146, 6.191], [8.637, 9.16, 13.539], [1.316, 8.785, 7.688], [4.153, 4.334, 8.142], [1.633, 4.738, 11.02], [5.995, 3.208, 6.133], [0.04, 7.7, 5.678], [4.352, 5.691, 7.283], [7.314, 5.688, 11.61], [5.121, 1.783, 16.56], [7.597, 3.036, 6.028], [9.241, 5.176, 5.789], [3.169, 10.12, 9.356], [0.193, 4.245, 10.622], [6.757, 7.02, 10.846], [9.753, 3.099, 7.499], [7.297, 8.358, 11.549], [5.626, 4.54, 5.268], [3.855, 8.33, 7.583], [4.02, 8.399, 5.953], [4.667, 7.1, 5.217], [5.421, 1.825, 5.529], [1.115, 1.322, 7.709], [6.014, 9.582, 9.548], [2.792, 3.655, 7.544], [5.012, 0.698, 7.879], [2.661, 8.774, 8.605], [3.067, 4.83, 5.149], [3.695, 3.33, 12.151], [8.626, 5.834, 8.844], [-0.404, 0.229, 18.24], [2.854, 2.691, 18.301], [1.239, 1.963, 23.931], [4.769, 6.687, 16.414], [2.983, 9.318, 19.883], [4.679, 8.21, 19.931], [6.488, 8.361, 23.504], [1.237, 5.775, 22.408], [-0.512, 8.362, 23.506], [-0.511, 3.11, 23.506], [6.489, 6.888, 22.116], [6.465, 0.508, 18.622], [-0.512, 9.612, 21.921], [1.289, 0.265, 20.253], [-0.511, 1.639, 22.116], [4.739, 7.216, 23.93], [-0.511, 4.362, 21.923], [4.724, 6.704, 18.429], [8.236, 9.655, 23.877], [4.558, 0.266, 20.239], [1.204, 5.489, 20.187], [9.518, 6.817, 12.469], [8.237, 1.963, 23.93], [8.247, 2.978, 19.996], [2.989, 8.361, 23.507], [6.487, 1.638, 22.116], [4.641, 1.511, 18.48], [4.737, 5.774, 22.408], [-0.582, 5.515, 18.274], [1.195, 2.978, 20.184], [4.718, 5.466, 20.247], [8.237, 7.088, 16.43], [1.238, 7.214, 23.932], [8.212, 8.293, 19.999], [4.737, 0.525, 22.405], [8.238, 7.214, 23.931], [2.938, 8.184, 17.972], [2.969, 5.575, 18.35], [2.986, 4.36, 21.925], [-0.489, 9.365, 19.807], [6.488, 9.612, 21.92], [1.189, 6.757, 18.358], [2.986, 9.611, 21.922], [6.503, 5.634, 18.38], [1.236, 9.656, 23.88], [1.237, 0.526, 22.406], [-0.512, 6.889, 22.117], [8.238, 0.526, 22.405], [4.738, 1.965, 23.93], [4.737, 4.406, 23.882], [6.125, 8.287, 13.906], [8.275, 5.532, 20.249], [6.488, 3.11, 23.506], [2.988, 1.638, 22.117], [0.724, 8.571, 13.451], [2.988, 6.887, 22.12], [6.486, 4.362, 21.923], [1.235, 4.405, 23.883], [6.578, 4.19, 19.76], [8.238, 5.775, 22.407], [6.452, 9.416, 19.814], [-0.403, 2.793, 18.183], [6.949, 3.061, 17.85], [1.187, 1.635, 18.738], [2.991, 4.174, 19.797], [8.237, 4.404, 23.879], [1.295, 8.203, 19.965], [8.375, 1.496, 18.532], [4.738, 9.656, 23.879], [-0.529, 4.171, 19.82], [8.211, 6.902, 18.488], [2.988, 3.11, 23.507], [-0.491, 8.062, 18.235], [6.246, 8.039, 16.006], [2.894, 7.438, 14.709], [8.855, 1.258, 11.832], [8.337, 9.399, 9.217], [7.886, 1.172, 16.52], [8.373, 0.268, 20.24], [1.042, 6.676, 16.328], [-0.754, 5.135, 15.959], [4.877, 3.024, 19.756], [6.47, 8.168, 18.176], [5.312, 1.918, 12.363], [2.953, 0.156, 18.123], [-0.388, 8.99, 15.964], [1.959, 9.533, 15.868], [1.89, 9.984, 11.716], [8.298, 4.849, 13.897]]}, "run_times": ["melt and quench of 2 cells with the learned potential PET-MAD, 64 runs (161 atoms): 2,335 to 5,266 s each on 4 vCPUs (AMD EPYC, Intel Xeon).", "r²SCAN relaxation, 128 runs (161 atoms): 110 to 1,275 s each on 16 vCPUs (AMD EPYC, Intel Xeon).", "HSE06 single point, 4 runs (161 atoms): 382 to 676 s each on 16 vCPUs (AMD EPYC)."]}